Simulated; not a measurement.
{"formula": "SrGaUO5", "space_group": "C2/c", "property": "effective masses", "method": {"name": "r²SCAN+U without spin–orbit coupling or phonons, as the bare bands' conductivity masses, averaged over each edge's carriers at 300 K", "program": "The DFT code and BoltzTraP2 26.3.1"}, "notes": ["A carrier's mass is the harmonic mean over directions.", "The distance to the next band is the least at one k-point, among the states within 0.1 eV of the edge.", "The moments are held in their order, which a real crystal may have lost at 300 K. Another order, even of nearly the same energy, can halve or double a heavy mass.", "Values are capped at 50 mₑ. A heavier mass is only rough, and the interpolation's noise can make it far too light.", "These masses can depend strongly on the U, and with the same U two codes differed by a quarter in one of our tests. Real carriers in such a crystal may hop as small polarons, which are left out.", "In reality an actinide's 5f bands are much changed by spin–orbit coupling and by correlation, which are left out, so the figures for any edge that is made of them are only a rough guide.", "Coordinates of k are in the reciprocal axes of the conventional cell.", "The remaining notes are on the crystal's structure and ground state.", "The ground state's moments on uranium are the spins alone, without the orbital moments that spin–orbit coupling brings. The real moments on uranium, and their order, may be quite different, or they may vanish.", "In our tests on UO₂, CeO₂ and CeF₃, the gap in r²SCAN+U was about 1 to 3 eV too narrow (against the measured gaps in Chen and Kaltsoyannis, J. Phys. Chem. C 126, 11426, 2022; Lukens et al., Chemical Science, 2023; and Itoh et al., Journal of Luminescence, 2009).", "With spin–orbit coupling a gap in r²SCAN+U is usually too narrow, so it needn't be nearer the real one than the gap without.", "r²SCAN+U can choose the wrong magnetic order, or give one to a crystal that really has none."], "caution": "Some of these results are doubtful; see the notes after them.", "values": {"electron_mass_mₑ": 3.9, "electron_masses_by_direction_mₑ": {"along c": 1.4, "along b": 16, "normal to the bc plane": 37}, "electron_density_of_states_mass_mₑ": 6.4, "effective_density_of_conduction_states_at_300_K_per_cm3": 4.1e+20, "conduction_bottom_at": "Γ", "distance_to_the_next_conduction_band_of_its_spin_eV": 0.05, "hole_mass_mₑ": "over 50", "hole_masses_by_direction_mₑ": {"along c": "over 50", "along b": "over 50", "normal to the bc plane": "over 50"}, "hole_density_of_states_mass_mₑ": 41, "effective_density_of_valence_states_at_300_K_per_cm3": 6.6e+21, "valence_top_at": "zone-boundary point k = (0, 1, 0.5)", "distance_to_the_next_valence_band_of_its_spin_eV": 1.23}, "structure": {"cell": {"a": 7.099, "b": 9.62, "c": 7.845, "beta": 113.23}, "sites": [["Sr", "4e", 0, 0.3367, 0.25], ["Ga", "4e", 0, 0.6837, 0.25], ["U", "4a", 0, 0, 0], ["O", "4e", 0, 0.0825, 0.25], ["O", "8f", 0.1067, 0.206, 0.6166], ["O", "8f", 0.185, 0.4403, 0.912]], "relaxed_in": "r²SCAN+U (U = 1 eV on uranium)", "starting_structure": "a calculated one from the Alexandria database"}, "ground_state": {"method": "r²SCAN+U", "program": "dft", "energy_above_hull_meV_per_atom": 20, "magnetic_order": "antiferromagnetic"}, "notes_on_the_results": {"notes": ["The valence band comes within 0.02 eV of its top at Γ too.", "Holes, whose edge lies at the zone-boundary point k = (0, 1, 0.5): 1400 mₑ along c, 3400 along b and 6500 normal to the bc plane, with a harmonic mean of 2600. Their band comes within 0.02 eV of that edge at Γ, where the gap counts as direct. Their density-of-states mass, with all bands and valleys, is 41.0 mₑ. At the edge's own wavevector, the next band of its spin lies 1.30 eV lower. Among the states within 0.1 eV of the edge, that vertical distance falls to about 1.23 eV."], "on_the_method": {"known_error": "We have no test on magnets or on bands as narrow as its electrons' and holes', whose masses depend strongly on the functional and the U, and whose real carriers often hop as small polarons."}}, "run_times": {"this_property": ["r²SCAN+U single point with band energies, 5 runs (16 atoms, 160 k-points, spin-polarised): from 58 s (bands at 123 k-points) to 2.4 min (bands at 304 k-points) on 16 vCPUs (Intel Xeon), summing to 8.6 min.", "BoltzTraP2, band interpolation and Boltzmann transport (16 atoms, 18 bands, 545 irreducible k-points): 12 s on 4 vCPUs (AMD EPYC).", "Together these used 2.3 vCPU-hours."]}}